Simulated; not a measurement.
{"material": "amorphous As₄₈Se₅₂", "family": "chalcogenide glasses", "design": {"Ge": 0, "As": 48, "Sb": 0, "Si": 0, "Ga": 0, "chalcogens": {"Se": 100}}, "nominal_atomic_percent": {"As": 48, "Se": 52.0}, "method": "A learned potential (a NEP fitted to r²SCAN-D3) cooled 16 melts of about 400 atoms from 1400 K at 0.5 K/ps in LAMMPS. The melts were cooled under 0.1 GPa, which was then released. The densities and neighbours are the potential's, at 300 K, over the 16 that stayed amorphous. The mean coordination counts an atom's neighbours, which lie within 1.18 times the sum of the covalent radii. The neighbours are counted in the same way. The rest are means over small cells, which the potential quenched faster. r²SCAN-D3 in the DFT code relaxed the atoms without spin, in a cell whose volume the potential had set, and HSE06 was run on the result. A gap lies between a cell's highest filled and lowest empty levels at Γ. The gap without tail states leaves about four orbitals per hundred atoms out of each band. The formation energy is from the elements' crystals, with no correction. The quench is many orders of magnitude faster than any real melt's, and the glass has no hydrogen or pores, so a deposited film may be denser or lighter. This composition may crystallise or unmix when it is really melted. In tests r²SCAN-D3 lowered the potential's resting cells by 20 to 75 meV/atom, so the potential's structures are approximate.", "check_against_measurements": {"summary": "This method's density was compared with 44 bulk chalcogenide glasses. It was 5% low on average and 12% low at worst, and a change between any two was off by 4.4% (root mean square). Between like glasses of one series it did no better than keeping the volume of an atom constant. The error follows the composition, for a reason that is unchecked. Ge–As–Se glasses with at most 25% Ge and at least 60% Se were 6 to 10% too light and GeS₂ 12%, while selenides with 33 to 40% Ge were within 2%, glasses with Ga within about 3%, and tellurides 0 to 5% too light. The number density is the same quantity over the known mean mass, so it has the same errors. No deposited film was compared, and nor was any gap, formation energy or coordination number.", "properties": {"density": {"bar": "met", "least_change_taken_as_resolved": "13%"}, "number density": {"bar": "met", "least_change_taken_as_resolved": "13%"}}}, "density_g_per_cm3": {"mean": 4.258, "standard_error": 0.01}, "atoms_per_nm3": {"mean": 33.288, "standard_error": 0.081}, "mean_coordination": {"mean": 2.49, "standard_error": 0.002}, "formation_energy_ev_per_atom": {"mean": -0.014, "standard_error": 0.001}, "r2scan_gap_ev": {"mean": 0.929, "standard_error": 0.096}, "r2scan_gap_without_tail_states_ev": {"mean": 1.6, "standard_error": 0.033}, "hse06_gap_ev": {"mean": 1.323, "standard_error": 0.116}, "hse06_gap_without_tail_states_ev": {"mean": 2.075, "standard_error": 0.034}, "each_glass_density_g_per_cm3": [4.242, 4.339, 4.273, 4.255, 4.256, 4.312, 4.25, 4.18, 4.244, 4.222, 4.245, 4.209, 4.291, 4.307, 4.216, 4.283], "neighbours": {"As": {"As": {"number": 0.84, "distance_angstrom": 2.522}, "Se": {"number": 2.167, "distance_angstrom": 2.431}}, "Se": {"As": {"number": 2.0, "distance_angstrom": 2.431}, "Se": {"number": 0.012, "distance_angstrom": 2.382}}}, "small_cells": {"asked": 6, "relaxed": 6, "with_hse06": 6, "whose_relaxation_ended_early": 0, "with_crystalline_order": 0}, "run_times": ["a learned potential's quench at 0.5 K/ps in LAMMPS, 4 melts to a run, 4 runs (400 atoms): 4,212 to 5,400 s each on 4 vCPUs (AMD EPYC, Intel Xeon).", "a learned potential's quench of 6 small cells in LAMMPS (79 atoms): 334 s on 4 vCPUs (AMD EPYC).", "r²SCAN-D3 relaxation, 6 runs (79 to 80 atoms): 153 to 408 s each on 16 vCPUs (AMD EPYC).", "r²SCAN-D3 single point, 6 runs (79 to 80 atoms): 9 to 13 s each on 16 vCPUs (AMD EPYC).", "HSE06 single point, 6 runs (79 to 80 atoms): 24 to 154 s each on 16 vCPUs (AMD EPYC, Intel Xeon)."]}